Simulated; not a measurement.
{"formula": "Cu2HgSnTe2S2", "space_group": "C2", "property": "surface energy and work function", "of": {"face": "(0 0 1)", "termination": "half a plane of Hg, with Te at 0.59 Å beneath it as cut"}, "method": {"name": "r²SCAN+rVV10 on a slab", "program": "dft", "known_error": "In our r²SCAN tests, work functions were 0.2 eV too low on average and up to 0.7 (37 faces of 16 crystals), and five elements' mean surface energies within 21% of measurement; compounds' are untested."}, "notes": ["The surface stress is rough: in our test on one face of a metal, it went from 0.8 to 1.9 N/m with the mesh and the thickness.", "The cut leaves half of one plane on each side, and a face that ends in a whole plane can have very different values.", "The cut breaks 5.3 Cu–Te (2.61 Å), 2.6 Hg–S (2.61 Å) and 2.6 Hg–Te (2.79 Å) bonds per nm², for the two new faces together.", "The slab is bare and stoichiometric. A learned potential (PET-OMat) chose its cut and starting positions, from which r²SCAN+rVV10 relaxed it. A reconstruction may have been missed, and no other thickness was tried.", "The values leave out spin–orbit coupling.", "The remaining notes are on the crystal's structure and ground state.", "r²SCAN+rVV10 puts Cu's and Ag's filled d levels too high, so such a compound's gap is typically 0.6 to 1.1 eV too narrow, and can close."], "caution": "Some of these results are doubtful; see the notes after them.", "values": {"surface_energy_J_per_m2": 0.49, "work_function_eV": null, "tensile_surface_stress_averaged_over_directions_N_per_m": 0.5, "outer_atoms_move_out_from_slab_middle_A": {"Hg": -1.12}}, "structure": {"cell": {"a": 12.928, "b": 5.87, "c": 5.886, "beta": 116}, "sites": [["Cu", "4c", 0.2498, 0, 0.3033], ["Hg", "2a", 0, 0.4863, 0], ["Sn", "2b", 0, 0.0386, 0.5], ["Te", "4c", 0.1473, 0.763, 0.8891], ["S", "4c", 0.1383, 0.251, 0.3928]], "relaxed_in": "r²SCAN+rVV10", "starting_structure": "a calculated one from the Open Quantum Materials Database", "slab": {"atoms": 48, "thickness_A": 15.9, "surface_cell": {"a": 5.87, "b": 12.93, "gamma": 90.0}}}, "ground_state": {"method": "r²SCAN+rVV10", "program": "dft", "energy_above_hull_meV_per_atom": 53, "magnetic_order": "none"}, "notes_on_the_results": {"notes": ["The crystal has next to no gap, but the slab has one of 0.49 eV, and its Fermi level is taken at the middle of that. So its levels are unreliable, and aren't given as values.", "Relaxing moves Hg atoms by up to 1.2 Å, so the values are of a face that has rearranged, and may no longer end as it was cut.", "Another cut of this face gives 0.5 J/m², as the mean of its two sides.", "Another cut of this face gives 0.48 J/m², as the mean of its two sides.", "Another cut of this face gives 0.59 J/m², as the mean of its two sides."]}, "run_times": {"this_property": ["The learned potential PET-OMat, first guess at the structure, which DFT may not use (8 atoms): 9 s on 4 vCPUs (AMD EPYC).", "The learned potential PET-OMat, screening and relaxations of candidate slabs, 3 runs (at most 112 atoms): from 65 s (1 face) to 5.8 min (14 faces) on 16 vCPUs (AMD EPYC), summing to 8.6 min.", "r²SCAN+rVV10 relaxation in a fixed cell, 2 runs (cell with vacuum): 6 s (24 atoms, 49 k-points, 5 steps) and 15 s (48 atoms, 21 k-points, 13 steps) on one H100 GPU.", "r²SCAN+rVV10 single point, 2 runs: 2.3 min (8 atoms, 1,200 k-points) and 5.4 min (24 atoms, 100 k-points, cell with vacuum) on 4 vCPUs.", "r²SCAN+rVV10 single point, 2 runs: 76 s (16 atoms, 650 k-points) and 3.7 min (48 atoms, 50 k-points, cell with vacuum) on 16 vCPUs.", "r²SCAN+rVV10 single point with band energies (24 atoms, 100 k-points, bands at 28 k-points, cell with vacuum): 6 s on one H100 GPU.", "r²SCAN+rVV10 relaxation in a fixed cell, 5 runs (cell with vacuum): from 81 s (24 atoms, 42 k-points, 9 steps) to 2.7 min (48 atoms, 24 k-points, 6 steps) on 16 vCPUs, summing to 11 min.", "r²SCAN+rVV10 single point, 9 runs: from 45 s (8 atoms, 1,040 k-points) to 4.6 min (48 atoms, 40 k-points, cell with vacuum) on 16 vCPUs, summing to 17 min.", "r²SCAN+rVV10 single point with band energies, 3 runs (48 atoms, cell with vacuum): from 2.0 min (50 k-points, bands at 18 k-points) to 4.0 min (40 k-points, bands at 17 k-points) on 16 vCPUs, summing to 8.6 min.", "Together these used 14 vCPU-hours and 27 s of an H100.", "These runs were for 7 cuts of its faces together."]}}